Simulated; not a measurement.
{"formula": "Nb0.75Ta0.25B2", "space_group": "P6/mmm", "property": "random alloy", "of": {"alloy": "Nb1-xTaxB2", "x": 0.25}, "method": {"name": "r²SCAN on a special quasirandom cell of 60 atoms, at 0 K and without the entropy of mixing", "program": "The DFT code, and icet 4.0 for the arrangement", "known_error": "We have no test on such alloys, and in our tests on eight alloys of two metals, the mixing energy missed the measured or fitted one by 17 meV per atom on average, and by 48 in Cu–Au."}, "notes": ["Neither end member was found to have moments, and the cell was calculated without spin.", "The distances are means over each shared site's 12 nearest atoms.", "The formation energy is relative to bcc Nb, bcc Ta and α-rhombohedral B.", "Our list of phases has no other structure of this formula, so none was compared."], "values": {"mixing_energy_meV_per_atom": -2.5, "interaction_parameter_eV_per_shared_site": -0.04, "formation_energy_eV_per_atom": -0.738, "density_g_per_cm3": 8.21, "volume_Å3_per_atom": 9.2, "volume_above_vegards_law_percent": 0.0, "mean_nearest_neighbour_distances_Å": {"Nb–B": 2.44, "Ta–B": 2.44}}, "structure": {"cell": {"a": 3.099, "c": 3.32}, "sites": [[{"Nb": 0.75, "Ta": 0.25}, "1a", 0, 0, 0], ["B", "2d", "1/3", "2/3", 0.5]], "relaxed_in": "r²SCAN", "starting_structure": "one between the relaxed NbB2 and TaB2, both begun in the structure of NbB2, which is a calculated one from the Materials Project"}, "ground_state": {"method": "r²SCAN", "program": "dft", "energy_above_hull_meV_per_atom": 18}, "notes_on_the_results": {"notes": ["Among measured and predicted phases the hull is of Nb5B12 (R-3m), TaNbB3 (Cmcm) and Ta5B12 (R-3m), and lies 21 meV per atom below the end members in this structure, from which the mixing energy is taken.", "The mixing energy takes the end members on the cell's own k-points, and would be −2.7 meV per atom with them on their usual meshes. In our tests on small cells of metals, the k-points left errors of up to 4 meV per atom in the mixing energy.", "The structure is the supercell's average, in NbB2's symmetry, and the atoms lie up to 0.01 Å from its sites. A learned potential took the relaxation's first steps, and DFT finished it."]}, "run_times": {"this_property": ["r²SCAN single point, 10 runs (3 atoms): from 2 s (11×11×11 k-mesh, light settings) to 29 s (3,600 k-points) on 4 vCPUs (AMD EPYC), summing to 81 s.", "r²SCAN single point (60 atoms, 180 k-points): 2.5 min on 16 vCPUs (AMD EPYC).", "r²SCAN relaxation, 4 runs (3 atoms): from 4 s (1,584 k-points, 6 steps) to 16 s (8,820 k-points, 6 steps) on 4 vCPUs (AMD EPYC), summing to 34 s.", "r²SCAN relaxation (60 atoms, 80 k-points, 5 steps): 2.3 min on 16 vCPUs (AMD EPYC).", "r²SCAN single point with band energies, 2 runs (3 atoms, 2,028 k-points, bands at 540 k-points): 6 to 7 s each on 4 vCPUs (AMD EPYC).", "The learned potential PET-MAD, first guess at the structure, which DFT may not use (3 atoms): 8 s on 4 vCPUs (Intel Xeon).", "The learned potential PET-MAD, relaxations of the shaken end members, with the choice of their supercell (60 atoms): 36 s on 4 vCPUs (AMD EPYC).", "icet and the learned potential PET-MAD, search for a special quasirandom structure, and its relaxation to start DFT from (60 atoms): 35 s on 4 vCPUs (AMD EPYC).", "Together these used 91 vCPU-minutes.", "Its runs, timed or not, include those on its pure end members."]}}